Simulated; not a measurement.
{"formula": "Hf4C2O", "space_group": "C2/m", "property": "Bader charges", "method": {"name": "r²SCAN, with Bader's analysis of the density", "program": "our DFT code", "known_error": "In our tests on over 100 crystals, our DFT code's and VASP's mean charges of an element differed by 0.01 e in the median, and by about 0.3 e at most, in perchlorates, where our DFT code's match a calculation with all the electrons."}, "notes": ["Sites are numbered by element in the order of the structure's list, and are given only where an element's atoms differ by 0.05 e or more.", "A Bader charge is not an oxidation state: in a salt it's usually smaller, and in an alloy it also counts how the atoms share the space.", "Our own script averages the atoms' charges, and gives any maximum of the density on a bond between two like atoms of a non-metal or metalloid to those atoms.", "Electrons between the atoms, as in an electride, count as an atom's unless the density has a maximum there.", "The values leave out spin–orbit coupling."], "values": {"mean_charges_e": {"Hf": 1.46, "C": -2.18, "O": -1.5}, "charges_of_unlike_sites_e": {"Hf1": 1.32, "Hf2": 1.6}, "mean_basin_volumes_Å3": {"Hf": 15.0, "C": 13.1, "O": 10.9}}, "structure": {"cell": {"a": 12.072, "b": 3.23, "c": 5.612, "beta": 117.38}, "sites": [["Hf", "4i", 0.1303, 0, 0.8033], ["Hf", "4i", 0.3681, 0, 0.7047], ["C", "4i", 0.2568, 0, 0.2577], ["O", "2a", 0, 0, 0]], "relaxed_in": "r²SCAN", "starting_structure": "a calculated one from the Alexandria database"}, "ground_state": {"method": "r²SCAN", "program": "our DFT code", "energy_above_hull_meV_per_atom": 77, "magnetic_order": "none"}, "run_times": {"this_property": ["Our DFT code, r²SCAN single point with Bader charges (7 atoms, 1,024 k-points): 27 s on 16 vCPUs (AMD EPYC)."]}}